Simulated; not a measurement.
{"formula": "Zr3WN6", "space_group": "Cmc2_1", "property": "effective masses", "method": {"name": "r²SCAN without spin–orbit coupling or phonons, as the bare bands' conductivity masses, averaged over each edge's carriers at 300 K", "program": "The DFT code and BoltzTraP2 26.3.1", "known_error": "In our tests against HSE06 with spin–orbit coupling, r²SCAN's mean masses were 8% off for the electrons of 12 semiconductors and 13% off for the holes of nine, which were mostly too light."}, "notes": ["A carrier's mass is the harmonic mean over directions.", "The distance to the next band is the least at one k-point, among the states within 0.1 eV of the edge.", "Coordinates of k are in the reciprocal axes of the conventional cell.", "The remaining notes are on the crystal's structure and ground state.", "The gap in r²SCAN is typically 20 to 30% too narrow, by our tests."], "values": {"electron_mass_mₑ": 1.1, "electron_masses_by_direction_mₑ": {"along c": 0.81, "along a": 0.91, "along b": 2.1}, "electron_density_of_states_mass_mₑ": 1.7, "effective_density_of_conduction_states_at_300_K_per_cm3": 5.8e+19, "conduction_bottom_at": "near k = (0, 0, 0.31)", "distance_to_the_next_conduction_band_eV": 0.42, "hole_mass_mₑ": 2.1, "hole_masses_by_direction_mₑ": {"along c": 0.87, "along a": 5.5, "along b": 8.8}, "hole_density_of_states_mass_mₑ": 4.2, "effective_density_of_valence_states_at_300_K_per_cm3": 2.2e+20, "valence_top_at": "near k = (0.13, 0.93, 0)", "distance_to_the_next_valence_band_eV": 0.05}, "structure": {"cell": {"a": 8.592, "b": 10.934, "c": 5.321}, "sites": [["Zr", "4a", 0, 0.0951, 0], ["Zr", "8b", 0.1953, 0.4041, 0.0538], ["W", "4a", 0, 0.299, 0.5816], ["N", "4a", 0, 0.2875, 0.2274], ["N", "4a", 0, 0.4568, 0.7186], ["N", "8b", 0.1616, 0.019, 0.2777], ["N", "8b", 0.1631, 0.2299, 0.7531]], "relaxed_in": "r²SCAN", "starting_structure": "a calculated one from the Alexandria database"}, "ground_state": {"method": "r²SCAN", "program": "dft", "energy_above_hull_meV_per_atom": 0, "magnetic_order": "none"}, "run_times": {"this_property": ["r²SCAN single point with band energies, 6 runs (20 atoms, 48 k-points): from 14 s (bands at 45 k-points) to 36 s (bands at 320 k-points) on 16 vCPUs (AMD EPYC), summing to 2.6 min.", "r²SCAN single point with band energies (20 atoms, 48 k-points, bands at 2 k-points): 9 s on 4 vCPUs (AMD EPYC).", "BoltzTraP2, band interpolation and Boltzmann transport (20 atoms, 6 bands, 696 irreducible k-points): 21 s on 4 vCPUs (AMD EPYC).", "Together these used 44 vCPU-minutes."]}}